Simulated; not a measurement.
{"formula": "Mo3Al2GeSi3", "space_group": "C2", "property": "relaxed structure and formation energy", "method": {"name": "r²SCAN", "program": "dft", "known_error": "On alloys and other crystals with few anions or none in our tests, it missed measured formation enthalpies by 0.05 eV per atom and volumes by 1.5% on average. Its competing phases and elements may have used any of our builds. Put on one zero, their energies agreed within 0.13 meV per atom in nine of ten, but about one magnetic run in fifty ended in another state."}, "notes": ["A learned potential took the relaxation's first steps, and DFT finished it. No distortion of lower symmetry was looked for, except any that an order of spins or orbitals brings, so the crystal may be unstable against one.", "The hull is built from a list of measured and predicted phases of these elements, in the same method. Most of those were relaxed by a learned potential and then loosely by DFT, which in a few left the potential's cell as it was.", "In our tests the cohesive energies of 22 transition metals missed by 0.4 eV per atom on average, and a compound carries its elements' errors in proportion.", "The states at the Fermi level are averaged over about 0.1 eV.", "A label such as Mo1 counts that element's sites, in the structure's order.", "The formation energy is relative to bcc Mo, fcc Al, diamond Ge and diamond Si.", "Our list of phases has no other structure of this formula, so none was compared."], "values": {"formation_energy_eV_per_atom": -0.365, "energy_above_hull_meV_per_atom": 22, "cohesive_energy_eV_per_atom": 5.03, "band_gap_eV": 0.0, "states_at_fermi_level_per_eV_per_atom": 0.52, "unenhanced_sommerfeld_coefficient_mJ_per_K2_per_mol_of_atoms": 1.23, "density_g_per_cm3": 6.5, "volume_Å3_per_atom": 14.15, "magnetic_order": "none", "dimensions_of_bonding": 3, "is_polar": true, "nearest_neighbours_Å": {"Al–Si": 2.54, "Mo–Ge": 2.56, "Mo–Si": 2.57}, "neighbours": {"Mo1": "5 Si (2 at 2.60, 2 at 2.70 and 1 at 2.79 Å), 2 Al at 2.62 Å, 3 Ge (2 at 2.70 and 1 at 2.78 Å) and 4 Mo (2 at 3.18 and 2 at 3.22 Å)", "Mo2": "1 Ge at 2.56 Å, 5 Si at 2.57 to 2.74 Å, 4 Al at 2.61 to 2.77 Å and 4 Mo at 3.18 to 3.29 Å", "Al": "5 Si at 2.54 to 2.75 Å and 5 Mo at 2.61 to 2.77 Å", "Ge": "5 Mo (2 at 2.56, 2 at 2.70 and 1 at 2.78 Å) and 5 Si (2 at 2.60, 1 at 2.63 and 2 at 2.78 Å)", "Si1": "5 Mo (2 at 2.57, 2 at 2.70 and 1 at 2.79 Å), 2 Al at 2.57 Å and 3 Ge (1 at 2.63 and 2 at 2.78 Å)", "Si2": "4 Al at 2.54 to 2.75 Å, 5 Mo at 2.60 to 2.74 Å and 1 Ge at 2.60 Å"}, "shortest_distances_of_other_pairs_Å": {"Al–Al": 3.14, "Si–Si": 3.18, "Al–Ge": 3.2}, "lowest_mixture_of_other_formulas": [{"formula": "Mo2AlSi3", "space_group": "P1", "share_of_atoms": 0.667, "formation_energy_eV_per_atom": -0.449, "structure_is_by_analogy": true}, {"formula": "MoAlGe", "space_group": "P3_212", "share_of_atoms": 0.333, "formation_energy_eV_per_atom": -0.264, "structure_is_from": "the Materials Project"}], "energy_above_that_mixture_meV_per_atom": 22}, "structure": {"cell": {"a": 4.718, "b": 8.194, "c": 6.589, "beta": 90.01}, "sites": [["Mo", "2a", 0, 0, 0], ["Mo", "4c", 0.2479, 0.2471, 0.673], ["Al", "4c", 0.2425, 0.4155, 0.3364], ["Ge", "2a", 0, 0.6606, 0], ["Si", "2a", 0, 0.3399, 0], ["Si", "4c", 0.2487, 0.0807, 0.3375]], "relaxed_in": "r²SCAN", "before_relaxation": {"source": "a calculated one, made by putting other elements into a structure from the Materials Project or the Crystallography Open Database and relaxing it with the learned potential PET-OMat", "space_group": "C2", "cell": {"a": 4.743, "b": 8.232, "c": 6.613, "beta": 90.09}, "sites": [["Mo", "2a", 0, 0, 0], ["Mo", "4c", 0.2475, 0.2454, 0.6725], ["Al", "4c", 0.2436, 0.4139, 0.3361], ["Ge", "2a", 0, 0.661, 0], ["Si", "2a", 0, 0.3365, 0], ["Si", "4c", 0.2477, 0.0795, 0.3369]]}}, "notes_on_the_results": {"notes": ["No lower state came from starting with parallel or opposed spins."]}, "run_times": {"relaxation_and_ground_state": ["The learned potential PET-MAD, first guess at the structure, which DFT may not use (9 atoms): 11 s on 4 vCPUs (Intel Xeon).", "r²SCAN single point, 7 runs (9 atoms): from 10 s (240 k-points, light settings) to 31 s (240 k-points, spin-polarised, light settings) on 4 vCPUs (AMD EPYC), summing to 2.2 min.", "r²SCAN single point, 6 runs: from 9 s (9 atoms, 648 k-points) to 16 s (18 atoms, 160 k-points, spin-polarised, light settings) on 16 vCPUs (AMD EPYC), summing to 73 s.", "r²SCAN relaxation (9 atoms, 320 k-points, 6 steps): 15 s on 16 vCPUs (AMD EPYC).", "r²SCAN single point with band energies (9 atoms, 360 k-points, bands at 438 k-points): 14 s on 16 vCPUs (AMD EPYC).", "Together these used 37 vCPU-minutes."]}}